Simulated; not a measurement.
{"formula": "BaCaSi", "space_group": "P4/nmm", "property": "relaxed structure and formation energy", "method": {"name": "r²SCAN", "program": "dft", "known_error": "On alloys and other crystals with few anions or none in our tests, it missed measured formation enthalpies by 0.05 eV per atom and volumes by 1.5% on average. Its competing phases and elements may have used one too. Put on one zero, their energies agreed within 0.13 meV per atom in nine of ten, but about one magnetic run in fifty ended in another state."}, "notes": ["A learned potential took the relaxation's first steps, and DFT finished it. No distortion of lower symmetry was looked for, except any that an order of spins or orbitals brings, so the crystal may be unstable against one.", "The hull is built from a list of measured and predicted phases of these elements, in the same method. Most of those were relaxed by a learned potential and then loosely by DFT, which in a few left the potential's cell as it was.", "The formation energy is relative to bcc Ba, fcc Ca and diamond Si."], "caution": "Some of these results are doubtful; see the notes after them.", "values": {"formation_energy_eV_per_atom": -0.536, "energy_above_hull_meV_per_atom": 0, "cohesive_energy_eV_per_atom": 3.47, "band_gap_eV": 0.21, "gap_is_direct": true, "least_direct_gap_eV": 0.21, "density_g_per_cm3": 3.37, "volume_Å3_per_atom": 33.78, "magnetic_order": "none", "dimensions_of_bonding": 3, "is_polar": false, "nearest_neighbours_Å": {"Ca–Si": 3.06, "Ba–Si": 3.32}, "neighbours": {"Ba": "5 Si (1 at 3.32 and 4 at 3.76 Å), 4 Ca at 3.83 Å and 4 Ba at 4.18 Å", "Ca": "4 Si at 3.06 Å, 4 Ca at 3.58 Å and 4 Ba at 3.83 Å", "Si": "4 Ca at 3.06 Å and 5 Ba (1 at 3.32 and 4 at 3.76 Å)"}, "lowest_mixture_of_other_formulas": [{"formula": "Ba2Si", "space_group": "Pnma", "share_of_atoms": 0.5, "formation_energy_eV_per_atom": -0.448, "structure_is_from": "the Materials Project"}, {"formula": "Ca2Si", "space_group": "Pnma", "share_of_atoms": 0.5, "formation_energy_eV_per_atom": -0.544, "structure_is_from": "the Materials Project"}], "energy_above_that_mixture_meV_per_atom": -40}, "structure": {"origin_choice": 2, "cell": {"a": 5.058, "c": 7.921}, "sites": [["Ba", "2c", 0.25, 0.25, 0.3632], ["Ca", "2a", 0.75, 0.25, 0], ["Si", "2c", 0.25, 0.25, 0.7825]], "relaxed_in": "r²SCAN", "before_relaxation": {"source": "a calculated one from the Alexandria database", "space_group": "P4/nmm", "origin_choice": 2, "cell": {"a": 5.048, "c": 7.978}, "sites": [["Ba", "2c", 0.25, 0.25, 0.3635], ["Ca", "2a", 0.75, 0.25, 0], ["Si", "2c", 0.25, 0.25, 0.7807]]}}, "notes_on_the_results": {"notes": ["With a gap as narrow as this crystal's, r²SCAN can put the wrong valley lowest, as it does in Ge.", "Another structure of this formula, one from the Materials Project in space group Pnma, lies 1 meV per atom above the crystal, which counts as a tie, and its volume is about 2% smaller.", "The relaxed crystal is itself among the listed phases, one built by analogy with a form of BaMgSi.", "No moments survive from a start with parallel spins.", "The band gap is direct, at Γ.", "In r²SCAN, a gap as narrow as this crystal's is often half the real one, or less."]}, "run_times": {"relaxation_and_ground_state": ["The learned potential PET-MAD, first guess at the structure, which DFT may not use (6 atoms): 11 s on 4 vCPUs (AMD EPYC).", "r²SCAN single point, 4 runs (6 atoms): from 7 s (64 k-points, light settings) to 10 s (64 k-points, spin-polarised, light settings) on 4 vCPUs (AMD EPYC), summing to 36 s.", "r²SCAN relaxation (6 atoms, 96 k-points, 4 steps): 12 s on 4 vCPUs (AMD EPYC).", "r²SCAN single point with band energies, 2 runs (6 atoms, 108 k-points): 7 s (bands at 3 k-points) and 13 s (bands at 72 k-points) on 4 vCPUs (AMD EPYC).", "Together these used 5.3 vCPU-minutes."]}}